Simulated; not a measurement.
{"formula": "C7H5FO2", "space_group": "P2_1/c", "property": "band gap", "method": {"name": "HSE06, without phonons or spin–orbit coupling, but for the values that name the coupling", "program": "dft", "known_error": "In our tests on crystals of molecules or rare-gas atoms, HSE06's gap was 2 to 4.6 eV narrower than our G₀W₀'s and 3.8 narrower than one measured band gap, though 0.3 above one edge of absorption."}, "notes": ["HSE06's band edges were sought on its k-mesh, at points where the ground state's bands lie at or near their edges, and where its own levels pointed to a narrower gap. So a place that symmetry doesn't fix is usually taken from those bands, and is only rough.", "Coordinates of k are in the reciprocal axes of the conventional cell."], "structure": {"cell": {"a": 3.625, "b": 6.093, "c": 26.674, "beta": 91.73}, "sites": [["C", "4e", 0.0946, 0.1715, 0.1292], ["C", "4e", 0.1655, 0.0336, 0.0893], ["C", "4e", 0.182, 0.0973, 0.177], ["C", "4e", 0.323, 0.6727, 0.5979], ["C", "4e", 0.3387, 0.606, 0.687], ["C", "4e", 0.403, 0.682, 0.0555], ["C", "4e", 0.4101, 0.7414, 0.6468], ["H", "4e", 0.0292, 0.6687, 0.8769], ["H", "4e", 0.1004, 0.0855, 0.0513], ["H", "4e", 0.3467, 0.6441, 0.9841], ["H", "4e", 0.402, 0.655, 0.7253], ["H", "4e", 0.4659, 0.0987, 0.347], ["O", "4e", 0.2783, 0.7511, 0.0116], ["O", "4e", 0.4241, 0.0082, 0.4388], ["F", "4e", 0.1089, 0.2298, 0.2161]], "relaxed_in": "r²SCAN+rVV10", "starting_structure": "a measured one from the Crystallography Open Database"}, "values": {"band_gap_eV": 4.37, "gap_type": "indirect", "valence_top_at": "near k = (0, 0.25, 0)", "conduction_bottom_at": "zone-boundary point k = (0.5, 0.5, 0)", "least_direct_gap_eV": 4.49, "least_direct_gap_at": "near k = (0, 0.42, 0)", "band_gap_with_spin_orbit_eV": 4.37}, "ground_state": {"method": "r²SCAN+rVV10", "program": "dft", "energy_above_hull_meV_per_atom": 224, "band_gap_eV": 3.61, "magnetic_order": "none"}, "notes_on_the_results": {"notes": ["Spin–orbit coupling doesn't change the gap in r²SCAN on this structure, and so is taken not to change HSE06's."]}, "run_times": {"this_property": ["HSE06 single point with band energies (60 atoms, 15 k-points, bands at 9 k-points): 41 s on 16 vCPUs (Intel Xeon).", "r²SCAN single point, 2 runs (60 atoms): 6 s (24 k-points) and 13 s (64 k-points) on 16 vCPUs.", "r²SCAN single point with band energies, 3 runs (60 atoms, 24 k-points): from 8 s (bands at 9 k-points) to 15 s (bands at 40 k-points) on 16 vCPUs (AMD EPYC), summing to 37 s.", "r²SCAN+SOC single point with band energies (60 atoms, 24 k-points, with a search for the band edges over many further k-points): 19 s on 16 vCPUs (AMD EPYC).", "Together these used 31 vCPU-minutes.", "Of these, the runs added for a study of the band edges with spin–orbit coupling (methods run: r²SCAN, r²SCAN+SOC) used 20 vCPU-minutes.", "A calculation may also rest on runs that weren't added for it."]}}